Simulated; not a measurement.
{"formula": "Rb3Ag4Br9", "space_group": "R-3m", "property": "band gap", "method": {"name": "HSE06, without phonons or spin–orbit coupling", "program": "dft", "known_error": "In our tests HSE06 closed several narrow gaps, of up to 0.3 eV, and an optical one of 0.75 eV. A zero can also be false where the real crystal has a lower symmetry."}, "notes": ["The calculation keeps the crystal's symmetry, so it could miss a gap that needs orbitals or charges to order, or atoms to pair."], "caution": "The crystal's structure or ground state is in some doubt; see the notes after the results.", "structure": {"cell": {"a": 7.433, "c": 30.573}, "sites": [["Rb", "3a", 0, 0, 0], ["Rb", "6c", 0, 0, 0.4223], ["Ag", "6c", 0, 0, 0.1669], ["Ag", "6c", 0, 0, 0.28], ["Br", "9e", 0.5, 0, 0], ["Br", "18h", 0.1635, 0.8365, 0.8937]], "relaxed_in": "r²SCAN+rVV10", "starting_structure": "a calculated one from the Alexandria database"}, "values": {"band_gap_eV": 0.0}, "ground_state": {"method": "r²SCAN+rVV10", "program": "dft", "energy_above_hull_meV_per_atom": 33, "band_gap_eV": 0.0, "magnetic_order": "none"}, "notes_on_the_results": {"notes": ["The valence and conduction bands overlap, by at least 0.59 eV.", "The remaining notes are on the crystal's structure and ground state.", "The crystal's relaxation began in space group R32 with 16 atoms in the primitive cell, and ended within 0.03 Å of the higher symmetry of space group R-3m.", "By the formula's charges, there are holes on its Ag or its anions, which r²SCAN+rVV10 may spread too far. So the real crystal may have moments or a gap, as most other salts with such holes do in our calculations."]}, "run_times": {"this_property": ["HSE06 single point with band energies (16 atoms, 32 k-points, bands at 4 k-points): 69 s on 16 vCPUs (AMD EPYC).", "HSE06 single point (16 atoms, 32 k-points): 17 s on 16 vCPUs (AMD EPYC).", "Together these used 23 vCPU-minutes."]}}